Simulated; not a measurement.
{"formula": "Rb2CaSn2Se4", "space_group": "C2/m", "property": "orbital make-up of the electronic states", "method": {"name": "r²SCAN+rVV10, with Löwdin's projections of the states", "program": "our DFT code", "known_error": "In our tests on 61 crystals, our DFT code and VASP agreed within 0.05 eV on a centre and 1 point on a share nine times in ten, but another choice of orbitals often changes a share by 10 to 60% of itself, and typically moves a centre by 0.1 eV, or by 0.3 for an early metal's d and 0.7 for a metal's p."}, "notes": ["Our DFT code projects the states on free atoms' orbitals, made orthogonal by Löwdin's method, and our own script averages over energy, so counts and shares are approximate.", "A shell's centre is the mean energy of the middle 80% of its filled states, over all its element's atoms, and its marks are the means around their 10% and 90% points. Its count includes its share of the bonds, so a formally empty shell has one too.", "Energies are from the valence-band top, and states are counted down to −17 eV. A shell may have gaps between its marks, so its centre is a mean and needn't be a level. Weight in a distant band can pull a mark far out, and the centre too.", "The shares of the highest filled and the lowest empty state are means over any states that are degenerate with them. Those within 0.3 eV can differ, since a flatter band nearby can outweigh that state.", "The rest of the states lies in shells that aren't named, such as most elements' outer s, or in no orbital, as between the atoms. Most metals' empty p shells aren't projected on, so their neighbours' counts and shares take in part of that weight.", "The empty d shell of Ca is projected on for the shares, and not for the counts.", "The d shell of Ca is wide enough to take in part of the neighbours' states, so its weight in the filled states can be too high.", "These states are calculated without spin–orbit coupling, which would split Rb 4p, Se 4p and Sn 5p."], "caution": "The crystal's structure or ground state is in some doubt; see the notes after the results.", "structure": {"cell": {"a": 17.512, "b": 4.166, "c": 8.73, "beta": 118.1}, "sites": [["Rb", "4i", 0.1149, 0, 0.545], ["Ca", "2a", 0, 0, 0], ["Sn", "4i", 0.3036, 0, 0.9471], ["Se", "4i", 0.1858, 0, 0.2506], ["Se", "4i", 0.462, 0, 0.2039]], "relaxed_in": "r²SCAN+rVV10", "starting_structure": "a calculated one from the Alexandria database"}, "values": {"filled_shells": {"Rb 4p": {"electrons_per_atom": 6.0, "centre_eV": -11.94, "lower_mark_eV": -12.3, "upper_mark_eV": -11.8}, "Sn 5s": {"electrons_per_atom": 1.6, "centre_eV": -6.53, "lower_mark_eV": -10.6, "upper_mark_eV": -1.0}, "Sn 5p": {"electrons_per_atom": 2.1, "centre_eV": null, "lower_mark_eV": null, "upper_mark_eV": -1.5}, "Se 4p": {"electrons_per_atom": 4.9, "centre_eV": -2.64, "lower_mark_eV": -4.6, "upper_mark_eV": -1.5}}, "shares_within_0.3_eV_of_the_valence_band_top_percent": {"Se 4p": 53, "Sn 5s": 29, "Sn 5p": 10, "Ca 3d": 2, "the rest": 6}, "shares_within_0.3_eV_of_the_conduction_band_bottom_percent": {"Sn 5p": 52, "Se 4p": 15, "Sn 5s": 11, "Ca 3d": 1, "the rest": 21}, "shares_of_the_highest_filled_state_percent": {"Se 4p": 56, "Sn 5s": 29, "Sn 5p": 10, "Ca 3d": 1, "the rest": 5}, "shares_of_the_lowest_empty_state_percent": {"Sn 5p": 52, "Se 4p": 10, "Sn 5s": 9, "Ca 3d": 2, "the rest": 27}}, "ground_state": {"method": "r²SCAN+rVV10", "program": "our DFT code", "energy_above_hull_meV_per_atom": 17, "magnetic_order": "none"}, "notes_on_the_results": {"notes": ["Part of Sn 5p lies far down, among the s bands, which pull its lower mark down to −11.9 eV, and can pull its centre too, which comes out at −4.21 eV, so neither is given as a value.", "The highest energy at which Rb 4p holds most of the states is −11.69 eV, and the next band begins 3.60 eV above that.", "The remaining notes are on the crystal's structure and ground state.", "At its size, the gap in r²SCAN+rVV10 is typically 20 to 40% too narrow, by our tests, and can be under half the real one."]}, "run_times": {"this_property": ["Our DFT code, r²SCAN+rVV10 single point with density of states, 2 runs (9 atoms, 144 k-points, 1,568-point k-mesh for the density of states): 54 to 99 s each on 16 vCPUs (Intel Xeon).", "Of these, the runs added for the analysis of the shells (methods run: r²SCAN+rVV10) used 14 vCPU-minutes.", "Of these, the runs added for the analysis of the band edges (methods run: r²SCAN+rVV10) used 26 vCPU-minutes.", "A calculation may also rest on runs that weren't added for it."]}}